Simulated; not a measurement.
{"formula": "BaCoF5", "space_group": "C2/m", "property": "orbital make-up of the electronic states", "method": {"name": "r²SCAN+U (U = 2.3 eV on Co), with Löwdin's projections of the states", "program": "our DFT code", "known_error": "In our tests on eleven compounds of Cr to Ni, VASP's U, which acts on other orbitals than our DFT code's, gave the d states 1 to 9 points more of the valence edge, in one made the lowest empty state another band's, and moved the d states' centre up by up to 0.4 eV and the anion's p down by up to 0.6 in the five where those were compared, while another choice of orbitals often changes a share by 10 to 60% of itself."}, "notes": ["Our DFT code projects the states on free atoms' orbitals, made orthogonal by Löwdin's method, and our own script averages over energy, so counts and shares are approximate.", "A shell's centre is the mean energy of the middle 80% of its filled states, over all its element's atoms, and its marks are the means around their 10% and 90% points. Its count includes its share of the bonds, so a formally empty shell has one too.", "What a shell has below the lowest energy that is counted, as in the 2s bands of N, O and F, is left out, so its count can be short.", "Energies are from the valence-band top, and states are counted down to −12 eV, or −17 for Ba 5p. A shell may have gaps between its marks, so its centre is a mean and needn't be a level. Weight in a distant band can pull a mark far out, and the centre too.", "The U lowers the filled states of the shell that it acts on and raises the empty ones, so these figures depend on its size.", "The shares of the highest filled and the lowest empty state are means over any states that are degenerate with them. Those within 0.3 eV can differ, since a flatter band nearby can outweigh that state.", "The rest of the states lies in shells that aren't named, such as most elements' outer s, or in no orbital, as between the atoms. Most metals' empty p shells aren't projected on, so their neighbours' counts and shares take in part of that weight.", "The empty d shell of Ba is projected on for the shares, and not for the counts.", "The d shell of Ba is wide enough to take in part of the neighbours' states, so its weight in the filled states can be too high.", "These states are calculated without spin–orbit coupling, which would split Ba 5p.", "The remaining notes are on the crystal's structure and ground state.", "In our tests on five chlorides and bromides, the gap in r²SCAN with a U was up to 1.5 eV too narrow. We have tested no fluoride, whose gap may be several eV too narrow.", "r²SCAN+U can choose the wrong magnetic order, or give one to a crystal that really has none.", "With a U, an order of the d orbitals can distort a crystal far more than it really does."], "caution": "The crystal's structure or ground state is in some doubt; see the notes after the results.", "values": {"filled_shells": {"Ba 5p": {"electrons_per_atom": 6.0, "centre_eV": -9.1, "lower_mark_eV": -9.3, "upper_mark_eV": -7.9}, "Co 3d": {"electrons_per_atom": 6.6, "centre_eV": -4.42, "lower_mark_eV": -6.4, "upper_mark_eV": -0.7}, "F 2p": {"electrons_per_atom": 5.7, "centre_eV": -2.09, "lower_mark_eV": -4.2, "upper_mark_eV": -0.9}}, "shares_within_0.3_eV_of_the_valence_band_top_percent": {"F 2p": 74, "Co 3d": 23, "Ba 5d": 1, "the rest": 2}, "shares_within_0.3_eV_of_the_conduction_band_bottom_percent": {"Co 3d": 87, "F 2p": 12, "the rest": 1}, "shares_of_the_highest_filled_state_percent": {"F 2p": 75, "Co 3d": 23, "Ba 5d": 1, "the rest": 1}, "shares_of_the_lowest_empty_state_percent": {"Co 3d": 88, "F 2p": 11, "Ba 5d": 1}}, "structure": {"cell": {"a": 8.624, "b": 4.048, "c": 5.867, "beta": 109.99}, "sites": [["Ba", "2a", 0, 0, 0], ["Co", "2d", 0, 0.5, 0.5], ["F", "2c", 0, 0, 0.5], ["F", "4i", 0.3388, 0, 0.1737], ["F", "4i", 0.3549, 0, 0.666]], "relaxed_in": "r²SCAN+U (U = 2.3 eV on Co)", "starting_structure": "a calculated one from the Alexandria database"}, "ground_state": {"method": "r²SCAN+U", "program": "our DFT code", "energy_above_hull_meV_per_atom": 36, "magnetic_order": "antiferromagnetic"}, "notes_on_the_results": {"notes": ["The highest energy at which Ba 5p holds most of the states is −8.86 eV, and the next band begins 2.20 eV above that.", "The remaining notes are on the crystal's structure and ground state.", "The crystal's relaxation began in space group C2/c with 14 atoms in the primitive cell, and ended within 0.03 Å of the higher symmetry of space group C2/m.", "The crystal lies 36 meV per atom above another structure of this formula, one built by analogy with a form of BaMnF₅, in space group P2_12_12_1.", "The electrons with a U may settle in several states, and this is the lowest that a search found in this cell."]}, "run_times": {"this_property": ["Our DFT code, r²SCAN+U single point with density of states, 2 runs (28 atoms, 80 k-points, 560-point k-mesh for the density of states, spin-polarised): 2.6 to 4.3 min each on 16 vCPUs (AMD EPYC).", "Of these, the runs added for the analysis of the shells (methods run: r²SCAN+U) used 42 vCPU-minutes.", "Of these, the runs added for the analysis of the band edges (methods run: r²SCAN+U) used 69 vCPU-minutes.", "A calculation may also rest on runs that weren't added for it."]}}